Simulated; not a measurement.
{"material": "amorphous Al₆₈Hf₁₉Si₁₃ oxide", "nominal_atomic_percent": {"Al": 25.56, "Hf": 7.14, "O": 62.41, "Si": 4.89}, "how_its_cells_were_made": "The learned potential PET-MAD-S 1.6 cooled 6 melts of about 102 atoms (starting temperature 2900 to 3600 K) at 63 to 79 K/ps, with its pressure corrected to DFT's, to 45% of their starting temperature, and then to 300 K in a few ps. VASP, in r²SCAN+rVV10 without spin, then relaxed each glass's atoms and volume at 0 K. Springs kept the hot anions from pairing. So fast a quench leaves more disorder than a real glass has, and the composition may really crystallise or unmix.", "cell": "Number 2 of 6. One cell's values scatter about the glass's.", "atoms_in_the_cell": {"Al": 26, "Hf": 7, "O": 63, "Si": 5}, "structure": {"method": "A learned potential's quench, last relaxed in r²SCAN+rVV10 by our DFT code.", "cubic_cell_side_angstrom": 10.525, "positions_angstrom": {"Al": [[3.17, 6.39, 3.95], [0.28, 7.49, 4.06], [4.71, 8.4, 2.86], [1.93, 0.78, 9.02], [9.03, 4.24, 0.9], [6.72, 6.14, 5.96], [8.1, 1.32, 1.63], [3.6, 7.39, 0.01], [3.15, 9.08, 8.22], [3.46, 6.55, 7.05], [5.4, 5.64, 1.86], [7.3, 8.34, 1.17], [2.59, 9.74, 4.21], [5.6, 4.53, 7.86], [8.96, 10.46, 7.7], [9.6, 2.3, 8.85], [3.97, 3.14, 2.82], [1.01, 9.04, 6.57], [0.99, 5.32, 6.16], [9.64, 10.0, 0.36], [9.17, 7.32, 6.73], [5.0, 0.09, 6.18], [8.84, 3.7, 6.37], [3.31, 2.09, 5.21], [0.62, 2.15, 6.45], [6.8, 10.2, 9.75]], "Hf": [[10.31, 7.15, 10.27], [6.56, 3.63, 4.26], [6.09, 8.04, 8.01], [2.43, 3.79, 8.38], [1.92, 5.41, 1.46], [0.79, 1.44, 3.13], [3.42, 0.2, 1.12]], "O": [[7.01, 1.21, 3.0], [8.65, 3.75, 8.2], [5.45, 0.71, 9.8], [9.79, 0.63, 1.82], [0.53, 1.16, 5.01], [3.42, 0.31, 5.35], [5.13, 6.89, 6.5], [8.57, 4.67, 2.6], [0.04, 3.82, 5.97], [1.25, 5.25, 7.88], [1.51, 1.26, 0.23], [1.03, 8.99, 4.78], [3.36, 1.93, 8.89], [5.67, 3.24, 8.98], [3.88, 2.03, 1.46], [4.07, 7.56, 8.84], [7.34, 9.86, 8.11], [9.81, 9.06, 6.97], [6.46, 8.44, 10.07], [6.21, 10.23, 5.03], [4.81, 2.66, 4.46], [0.03, 6.77, 5.7], [8.44, 5.49, 6.64], [9.18, 7.25, 3.44], [2.5, 2.33, 3.69], [3.1, 4.74, 2.97], [7.02, 6.61, 1.78], [2.0, 10.4, 2.64], [10.18, 3.19, 10.28], [4.72, 9.43, 7.42], [1.87, 6.96, 0.1], [2.63, 5.81, 5.57], [5.6, 4.02, 2.45], [9.03, 8.26, 0.88], [4.79, 6.65, 3.15], [4.61, 10.36, 2.91], [8.53, 5.42, 10.17], [10.51, 5.55, 1.07], [6.08, 4.43, 6.16], [7.46, 7.72, 6.49], [9.34, 6.8, 8.44], [4.05, 8.61, 1.21], [0.3, 9.06, 9.98], [2.97, 9.98, 9.74], [8.14, 2.92, 5.02], [9.39, 1.59, 7.09], [3.5, 8.28, 4.17], [6.7, 5.85, 8.4], [7.08, 5.77, 4.27], [3.92, 5.01, 7.91], [2.38, 2.84, 6.47], [0.87, 2.2, 8.34], [2.13, 3.9, 10.44], [2.26, 7.92, 7.17], [9.3, 0.59, 9.38], [6.54, 8.96, 2.72], [0.8, 3.18, 2.01], [4.13, 5.86, 0.67], [1.55, 6.72, 3.12], [7.7, 10.33, 0.71], [1.79, 10.31, 7.55], [5.22, 1.52, 7.13], [8.02, 2.8, 0.86]], "Si": [[4.99, 1.82, 8.71], [8.33, 5.4, 8.56], [8.09, 6.13, 3.02], [1.04, 2.8, 0.46], [6.18, 10.44, 3.45]]}}, "density": {"method": "The volume that VASP's r²SCAN+rVV10 gave after the learned potential's quench.", "known_error": "It was 4% from the measured density (root mean square) in 45 oxide glasses and dense films.", "g_per_cm3": 4.41}, "thermal_conductivity": {"method": "Calculated by the harmonic theory of Allen and Feldman, in r²SCAN+rVV10 without spin, by our plane-wave PAW DFT code. That relaxed the cell's atoms again at its volume, to 0.003 eV/Å, and found its force constants by perturbation theory, at 500 eV and Γ. They were interpolated to 4×4×4 wavevectors, with the long-ranged forces of the Born charges. A mode's diffusivity sums its couplings to the others by the heat flux, and we gave that sum's delta function a Gaussian's standard deviation of 1.5 meV, which is four spacings of the lower half of the modes. The modes have Bose–Einstein statistics, and the structure is frozen at every temperature. Anharmonicity, the long free paths of sound waves, any electrons' heat and a film's interfaces are left out.", "known_error": "It usually reads low, and it failed its check on films. For about 55 bulk oxide glasses at room temperature, it gave a median 0.8 of the measured value, and 0.65 to 1.1 for eight in ten. About a quarter of those were measured as diffusivities, which we multiplied by our own heat capacities. For 19 oxide and nitride films the median was 0.8 too, but that range was 0.5 to 1.6, and it predicted the changes between one laboratory's films no better than assuming none. In–Zn and In–Ga–Zn oxides read 0.45 to 0.75, and no oxide of Hf or Zr could be checked. Other temperatures are nearly unchecked, and the cold values can be much lower still, as Si₃N₄'s was at 100 K.", "at_300_k_w_per_m_k": 0.949, "along_x_y_and_z_at_300_k_w_per_m_k": [0.964, 0.977, 0.905], "by_temperature_w_per_m_k": {"100 K": 0.374, "150 K": 0.576, "200 K": 0.736, "250 K": 0.858, "300 K": 0.949, "400 K": 1.07, "500 K": 1.14, "600 K": 1.18}}, "dielectric_response": {"method": "Perturbation theory in r²SCAN+rVV10 by our DFT code, on a shifted 2×2×2 mesh, with the ions' part from the harmonic modes at Γ. One soft mode can dominate that part in a cell.", "known_error": "These weren't themselves checked against measurements. In 356 oxide cells both constants were a median 2% above those of a method in VASP, whose static constant erred by about 25% against measured oxides. That one was 1.6 to 1.8 times too high for five of nine films with much La or Zr, and only 0.4 to 0.6 of the four highest measured constants, those of Nb₂O₅, SrTa₂O₆, LaLuO₃ and a bismuth borate.", "electronic_dielectric_constant": 3.0, "static_dielectric_constant": 8.69, "mean_born_charges_e": {"Al": 2.82, "Hf": 4.44, "O": -1.91, "Si": 3.18}}, "run_times": ["r²SCAN+rVV10 relaxation, perturbation theory with a field and Allen–Feldman sums in our DFT code (101 atoms): 466 s on 16 vCPUs (AMD EPYC)."]}